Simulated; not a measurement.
{"formula": "Ba3Si3ON5Cl", "space_group": "Cc", "property": "band gap", "method": {"name": "HSE06, without phonons or spin–orbit coupling, but for the values that name the coupling", "program": "dft", "known_error": "In our tests on 150 semiconductors to which it gave 1 to 4 eV, HSE06 missed the measured gap by 0.3 eV on average, and was up to about 1 eV too narrow in ionic ones."}, "values": {"band_gap_eV": 2.78, "gap_type": "direct", "valence_top_at": "Γ", "conduction_bottom_at": "Γ", "least_direct_gap_eV": 2.78, "band_gap_with_spin_orbit_eV": 2.78}, "structure": {"cell": {"a": 9.458, "b": 16.748, "c": 5.482, "beta": 91.95}, "sites": [["Ba", "4a", 0, 0.0762, 0], ["Ba", "4a", 0.0546, 0.4011, 0.4822], ["Ba", "4a", 0.3195, 0.1884, 0.4921], ["Si", "4a", 0.1515, 0.2661, -0.0006], ["Si", "4a", 0.2581, 0.4385, 0.9899], ["Si", "4a", 0.4637, 0.2976, 0.9837], ["O", "4a", 0.0691, 0.2238, 0.7417], ["N", "4a", 0.0645, 0.2256, 0.2394], ["N", "4a", 0.1244, 0.3667, 0.9763], ["N", "4a", 0.2407, 0.4983, 0.2425], ["N", "4a", 0.3227, 0.2342, 0.9975], ["N", "4a", 0.4266, 0.3968, 0.9982], ["Cl", "4a", 0.2787, 0.0333, 0.7395]], "relaxed_in": "r²SCAN", "starting_structure": "a calculated one from the Alexandria database"}, "ground_state": {"method": "r²SCAN", "program": "dft", "energy_above_hull_meV_per_atom": 35, "band_gap_eV": 2.01, "magnetic_order": "none"}, "notes_on_the_results": {"notes": ["Spin–orbit coupling doesn't change the gap in r²SCAN on this structure, and so is taken not to change HSE06's."]}, "run_times": {"this_property": ["HSE06 single point with band energies (26 atoms, 24 k-points, bands at 3 k-points): 1.8 min on 16 vCPUs (Intel Xeon).", "r²SCAN+SOC single point with band energies (26 atoms, 24 k-points, with a search for the band edges over many further k-points): 1.9 min on 16 vCPUs (Intel Xeon).", "Together these used 60 vCPU-minutes.", "Of these, the runs added for a study of the band edges with spin–orbit coupling (methods run: r²SCAN+SOC) used 31 vCPU-minutes.", "A calculation may also rest on runs that weren't added for it."]}}